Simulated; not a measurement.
{"formula": "Cs3RbK4Cl8", "space_group": "R-3m", "property": "effective masses", "method": {"name": "r²SCAN+rVV10 without spin–orbit coupling or phonons, as the bare bands' conductivity masses, averaged over each edge's carriers at 300 K", "program": "The DFT code and BoltzTraP2 26.3.1", "known_error": "We have no test on bands as narrow as its holes', whose masses depend strongly on the functional, and whose real carriers often hop as small polarons, while in our tests the electrons' masses of 12 semiconductors were 8% off HSE06's."}, "notes": ["A carrier's mass is the harmonic mean over directions.", "The distance to the next band is the least at one k-point, among the states within 0.1 eV of the edge.", "The calculated cell is nearly 4 copies of a smaller one. That folds the bands, so the next band can be the same one, brought from another wavevector.", "The remaining notes are on the crystal's structure and ground state.", "The gap of a halide in r²SCAN+rVV10 is typically 25 to 35% too narrow, by our tests."], "structure": {"cell": {"a": 9.173, "c": 22.935}, "sites": [["Cs", "9d", 0.5, 0, 0.5], ["Rb", "3b", 0, 0, 0.5], ["K", "3a", 0, 0, 0], ["K", "9e", 0.5, 0, 0], ["Cl", "6c", 0, 0, 0.2602], ["Cl", "18h", 0.163, 0.837, 0.5913]], "relaxed_in": "r²SCAN+rVV10", "starting_structure": "a calculated one from the Alexandria database"}, "values": {"electron_mass_mₑ": 0.44, "electron_masses_by_direction_mₑ": {"in the ab plane": 0.43, "along c": 0.46}, "electron_density_of_states_mass_mₑ": 0.44, "effective_density_of_conduction_states_at_300_K_per_cm3": 7.2e+18, "distance_to_the_next_conduction_band_eV": 0.44, "hole_mass_mₑ": 6.5, "hole_masses_by_direction_mₑ": {"in the ab plane": 6.9, "along c": 5.9}, "hole_density_of_states_mass_mₑ": 7.2, "effective_density_of_valence_states_at_300_K_per_cm3": 4.8e+20, "distance_to_the_next_valence_band_eV": 0.0}, "ground_state": {"method": "r²SCAN+rVV10", "program": "dft", "energy_above_hull_meV_per_atom": 28, "magnetic_order": "none"}, "run_times": {"this_property": ["r²SCAN+rVV10 single point with band energies, 5 runs (16 atoms, 16 k-points): from 6 s (bands at 16 k-points) to 2.3 min (bands at 320 k-points) on 16 vCPUs, summing to 4.8 min.", "r²SCAN+rVV10 single point with band energies (16 atoms, 16 k-points, bands at 12 k-points): 13 s on 4 vCPUs (Intel Xeon).", "BoltzTraP2, band interpolation and Boltzmann transport (16 atoms, 22 bands, 257 irreducible k-points): 10 s on 4 vCPUs (AMD EPYC).", "Together these used 78 vCPU-minutes."]}}